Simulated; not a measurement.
{"formula": "Y2Pd4CuAs3", "space_group": "P-4m2", "property": "electric field gradients and quadrupole couplings", "method": {"name": "r²SCAN", "program": "dft", "known_error": "In our tests on 74 crystals, 83 quadrupole couplings of various elements lay typically 10% from the measured ones, and within 25% four times in five, though small ones can be far off."}, "notes": ["The gradients are for atoms at rest. Vzz is the tensor's principal value of largest size. A coupling is the size of eQVzz/h, for the isotope's tabulated quadrupole moment Q (Stone, IAEA, INDC(NDS)-0833, 2021). A site's number counts its element's sites in the structure's order."], "caution": "Some of these results are doubtful; see the notes after them.", "structure": {"cell": {"a": 4.182, "c": 10.325}, "sites": [["Y", "2g", 0, 0.5, 0.2443], ["Pd", "1a", 0, 0, 0], ["Pd", "1b", 0.5, 0.5, 0], ["Pd", "2g", 0, 0.5, 0.6285], ["Cu", "1c", 0.5, 0.5, 0.5], ["As", "1d", 0, 0, 0.5], ["As", "2g", 0, 0.5, 0.8594]], "relaxed_in": "r²SCAN", "starting_structure": "a guess, made by putting other elements into a known structure and scaling its cell"}, "values": {"sites": {"Y": {"Vzz_1e21_V_per_m2": -2.02, "asymmetry": 0.5}, "Pd1": {"Vzz_1e21_V_per_m2": null}, "Pd2": {"Vzz_1e21_V_per_m2": null}, "Pd3": {"Vzz_1e21_V_per_m2": null}, "Cu": {"Vzz_1e21_V_per_m2": 1.74, "asymmetry": 0.0, "Vzz_axis": "along c", "isotope": "63Cu", "quadrupole_coupling_size_MHz": 9.27, "highest_NQR_line_MHz": 4.63}, "As1": {"Vzz_1e21_V_per_m2": null}, "As2": {"Vzz_1e21_V_per_m2": -3.52, "asymmetry": 0.35, "isotope": "75As", "quadrupole_coupling_size_MHz": 26.5, "highest_NQR_line_MHz": 13.5}}}, "ground_state": {"method": "r²SCAN", "program": "dft", "energy_above_hull_meV_per_atom": 91, "magnetic_order": "none"}, "notes_on_the_results": {"notes": ["In 10²¹ V/m², Vzz comes out as +2.7 (asymmetry 0.00) at Pd1, +1.58 (asymmetry 0.00) at Pd2 and +4.34 (asymmetry 0.30) at Pd3. That isn't given as a value, since it's what is left of large parts that cancel, on which our codes have disagreed.", "In 10²¹ V/m², Vzz comes out as −0.13 (asymmetry 0.00) at As1. That isn't given as a value, since it changes much with the k-points.", "By Löwdin's projections, Cu's d orbitals hold 9.79 electrons, and dxy + dx²−y² − (dxz + dyz)/2 − dz² is +0.01, with z along the axis of Vzz. These counts move charge from anions to cations, so they compare only between sites with like neighbours, and to about 0.03 electron. A positive imbalance makes Vzz more positive, but uneven p orbitals, which aren't counted, often outweigh it.", "At Y and As2, a coarser mesh of k-points may change the gradient by up to a quarter, or by 0.04 × 10²¹ V/m² where it is small."]}, "run_times": {"this_property": ["r²SCAN single point with electric field gradients (10 atoms, 2,250 k-points): 39 s on 16 vCPUs (AMD EPYC).", "r²SCAN single point with electric field gradients (10 atoms, 1,024 k-points): 64 s on 4 vCPUs (AMD EPYC).", "r²SCAN single point (10 atoms, 486 k-points): 65 s on 4 vCPUs (Intel Xeon).", "Together these used 19 vCPU-minutes."]}}